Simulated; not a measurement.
{"series": "Ions by the loss of CO from MCl(CO)3, in the gas", "what_changes": "the central atom, M", "about": "These values are gathered from the members' own records, and the series may have further members that aren't given here. A pair of members is compared in the methods that have both. The methods disagree on it if two put it in opposite orders, each by more than any stated margin, and it's otherwise too close to tell if one is within that margin. Signs are counted likewise. A percentage is null where the mean size is within the margin. Agreement between methods doesn't show that they're right.", "quantities": [{"quantity": "the threshold at 0 K of dissociative ionisation, in eV", "methods_and_checks": ["A threshold is the least energy that an electron has to bring for the parts at rest, with no barrier or resonance calculated, and a negative one means that the step gives out energy. Single points in PySCF, in a triple-zeta basis with diffuse functions (quadruple zeta for CCSD(T)), on ωB97X-D3(BJ) structures, with a shared spin–orbit shift and, unless the value is vertical, zero-point energy. A member may never have been made. Each ion has the lowest form that any start reached. Other isomers weren't searched for, and may lie lower. The check that follows covers only the members that are marked as within it. On 16 measured thresholds of dissociative ionisation (of halomethanes, three hydrides and three carbonyls), ωB97M-V is off by a mean of 0.25 eV (2.1%), which passes the limit of 3% that was set beforehand, as do its trends."], "members": [{"member": "e⁻ + MoCl(CO)3 → MoCl(CO)2⁺ + CO + 2 e⁻", "note": "The quintet of MoCl(CO)2⁺ lies too close to its triplet to be sure of its spin.", "ωB97M-V": 9.47, "PBE0-D3(BJ)": 9.91, "r²SCAN-D4": 10.06, "B2GP-PLYP-D3(BJ)": 9.99, "CCSD(T)": 9.77}, {"member": "e⁻ + MnCl(CO)3 → MnCl(CO)2⁺ + CO + 2 e⁻", "note": "ωB97M-V is 0.52 eV from CCSD(T) for this value, so the main value is unsure. CCSD(T) is unsure, since its triples move it by 1.62 eV for this value.", "ωB97M-V": 7.51, "PBE0-D3(BJ)": 7.95, "r²SCAN-D4": 9.17, "B2GP-PLYP-D3(BJ)": 8.47, "CCSD(T)": 8.03}, {"member": "e⁻ + FeCl(CO)3 → FeCl(CO)2⁺ + CO + 2 e⁻", "note": "The methods disagree on the spin of FeCl(CO)3: the quartet is lower in ωB97M-V, by up to 0.09 eV. The relaxed FeCl(CO)3 is taken as the doublet in every method. ωB97M-V is 0.47 eV from CCSD(T) for this value, so the main value is unsure. Its own record has more doubts.", "ωB97M-V": 8.2, "PBE0-D3(BJ)": 8.61, "r²SCAN-D4": 9.52, "B2GP-PLYP-D3(BJ)": 9.14, "CCSD(T)": 8.67}, {"member": "e⁻ + CoCl(CO)3 → CoCl(CO)2⁺ + CO + 2 e⁻", "note": "The methods disagree on the spin of CoCl(CO)3: the singlet is lower in B2GP-PLYP-D3(BJ), by up to 0.07 eV. The relaxed CoCl(CO)3 is taken as the triplet in every method. ωB97M-V is 0.45 eV from CCSD(T) for this value, so the main value is unsure. Its own record has more doubts.", "ωB97M-V": 9.27, "PBE0-D3(BJ)": 9.61, "r²SCAN-D4": 10.3, "B2GP-PLYP-D3(BJ)": 10.07, "CCSD(T)": 9.71}, {"member": "e⁻ + RhCl(CO)3 → RhCl(CO)2⁺ + CO + 2 e⁻", "ωB97M-V": 10.45, "PBE0-D3(BJ)": 10.7, "r²SCAN-D4": 10.85, "B2GP-PLYP-D3(BJ)": 10.97, "CCSD(T)": 10.75}, {"member": "e⁻ + IrCl(CO)3 → IrCl(CO)2⁺ + CO + 2 e⁻", "ωB97M-V": 10.72, "PBE0-D3(BJ)": 10.97, "r²SCAN-D4": 10.99, "B2GP-PLYP-D3(BJ)": 11.19, "CCSD(T)": 10.93}], "agreement": {"margin": 0.05, "all methods": {"on_each_member's_sign": {"agree": 6, "disagree": 0}, "on_each_pair's_order": {"agree": 14, "disagree": 1}}, "PBE0-D3(BJ) against ωB97M-V": {"on_each_member's_sign": {"agree": 6, "disagree": 0}, "on_each_pair's_order": {"agree": 15, "disagree": 0}, "mean_difference": 0.355, "mean_absolute_difference_as_percent_of_the_mean_size": 3.8, "mean_absolute_difference_in_changes_between_members_as_percent_of_their_mean_size": 6.9}, "r²SCAN-D4 against ωB97M-V": {"on_each_member's_sign": {"agree": 6, "disagree": 0}, "on_each_pair's_order": {"agree": 14, "disagree": 1}, "mean_difference": 0.878, "mean_absolute_difference_as_percent_of_the_mean_size": 9.5, "mean_absolute_difference_in_changes_between_members_as_percent_of_their_mean_size": 44.1}, "B2GP-PLYP-D3(BJ) against ωB97M-V": {"on_each_member's_sign": {"agree": 6, "disagree": 0}, "on_each_pair's_order": {"agree": 14, "disagree": 1}, "mean_difference": 0.702, "mean_absolute_difference_as_percent_of_the_mean_size": 7.6, "mean_absolute_difference_in_changes_between_members_as_percent_of_their_mean_size": 17.3}, "CCSD(T) against ωB97M-V": {"on_each_member's_sign": {"agree": 6, "disagree": 0}, "on_each_pair's_order": {"agree": 15, "disagree": 0}, "mean_difference": 0.373, "mean_absolute_difference_as_percent_of_the_mean_size": 4.0, "mean_absolute_difference_in_changes_between_members_as_percent_of_their_mean_size": 9.6}}}, {"quantity": "the threshold at 0 K of dissociative attachment, with the electron on what remains, in eV", "methods_and_checks": ["A threshold is the least energy that an electron has to bring for the parts at rest, with no barrier or resonance calculated, and a negative one means that the step gives out energy. Single points in PySCF, in a triple-zeta basis with diffuse functions (quadruple zeta for CCSD(T)), on ωB97X-D3(BJ) structures, with a shared spin–orbit shift and, unless the value is vertical, zero-point energy. A member may never have been made. Each ion has the lowest form that any start reached. Other isomers weren't searched for, and may lie lower. Thresholds of attachment aren't checked against measurements."], "members": [{"member": "e⁻ + MoCl(CO)3 → MoCl(CO)2⁻ + CO", "ωB97M-V": -0.6, "PBE0-D3(BJ)": -0.45, "r²SCAN-D4": -0.39, "B2GP-PLYP-D3(BJ)": -0.58, "CCSD(T)": -0.72}, {"member": "e⁻ + MnCl(CO)3 → MnCl(CO)2⁻ + CO", "note": "The methods disagree on the spin of MnCl(CO)2⁻: the doublet is lower in r²SCAN-D4 and B2GP-PLYP-D3(BJ), by up to 0.12 eV. The relaxed MnCl(CO)2⁻ is taken as the quartet in every method. ωB97M-V is 0.52 eV from CCSD(T) for this value, so the main value is unsure. Its own record has more doubts.", "ωB97M-V": -0.99, "PBE0-D3(BJ)": -1.0, "r²SCAN-D4": -0.38, "B2GP-PLYP-D3(BJ)": 0.25, "CCSD(T)": -0.47}, {"member": "e⁻ + FeCl(CO)3 → FeCl(CO)2⁻ + CO", "note": "The methods disagree on the spin of FeCl(CO)3: the quartet is lower in ωB97M-V, by up to 0.09 eV. The relaxed FeCl(CO)3 is taken as the doublet in every method. The double hybrid lies 0.80 eV outside the other functionals' range for this value. Either side may be wrong, as where one determinant describes a species badly. Its own record has more doubts.", "ωB97M-V": -1.31, "PBE0-D3(BJ)": -1.32, "r²SCAN-D4": -1.27, "B2GP-PLYP-D3(BJ)": -0.47, "CCSD(T)": -1.25}, {"member": "e⁻ + CoCl(CO)3 → CoCl(CO)2⁻ + CO", "note": "The methods disagree on the spin of CoCl(CO)3: the singlet is lower in B2GP-PLYP-D3(BJ), by up to 0.07 eV. The relaxed CoCl(CO)3 is taken as the triplet in every method. In ωB97M-V, CoCl(CO)2⁻ is a mixture of spins (⟨S²⟩ is 1.03, against 0.75 for a pure doublet), and no energy is corrected for that.", "ωB97M-V": -0.73, "PBE0-D3(BJ)": -0.78, "r²SCAN-D4": -0.99, "B2GP-PLYP-D3(BJ)": -0.37, "CCSD(T)": -1.0}, {"member": "e⁻ + RhCl(CO)3 → RhCl(CO)2⁻ + CO", "ωB97M-V": -0.89, "PBE0-D3(BJ)": -0.86, "r²SCAN-D4": -0.95, "B2GP-PLYP-D3(BJ)": -1.05, "CCSD(T)": -0.97}, {"member": "e⁻ + IrCl(CO)3 → IrCl(CO)2⁻ + CO", "ωB97M-V": -0.56, "PBE0-D3(BJ)": -0.51, "r²SCAN-D4": -0.6, "B2GP-PLYP-D3(BJ)": -0.65, "CCSD(T)": -0.67}], "agreement": {"margin": 0.05, "all methods": {"on_each_member's_sign": {"agree": 5, "disagree": 1}, "on_each_pair's_order": {"agree": 4, "disagree": 9, "too_close_to_tell": 2}}, "PBE0-D3(BJ) against ωB97M-V": {"on_each_member's_sign": {"agree": 6, "disagree": 0}, "on_each_pair's_order": {"agree": 14, "disagree": 0, "too_close_to_tell": 1}, "mean_difference": 0.0267, "mean_absolute_difference_as_percent_of_the_mean_size": 5.9, "mean_absolute_difference_in_changes_between_members_as_percent_of_their_mean_size": 24.0}, "r²SCAN-D4 against ωB97M-V": {"on_each_member's_sign": {"agree": 6, "disagree": 0}, "on_each_pair's_order": {"agree": 9, "disagree": 3, "too_close_to_tell": 3}, "mean_difference": 0.0833, "mean_absolute_difference_as_percent_of_the_mean_size": 24.0, "mean_absolute_difference_in_changes_between_members_as_percent_of_their_mean_size": 103.1}, "B2GP-PLYP-D3(BJ) against ωB97M-V": {"on_each_member's_sign": {"agree": 5, "disagree": 1}, "on_each_pair's_order": {"agree": 5, "disagree": 9, "too_close_to_tell": 1}, "mean_difference": 0.368, "mean_absolute_difference_as_percent_of_the_mean_size": 53.3, "mean_absolute_difference_in_changes_between_members_as_percent_of_their_mean_size": 199.4}, "CCSD(T) against ωB97M-V": {"on_each_member's_sign": {"agree": 6, "disagree": 0}, "on_each_pair's_order": {"agree": 9, "disagree": 4, "too_close_to_tell": 2}, "mean_difference": 0.0, "mean_absolute_difference_as_percent_of_the_mean_size": 22.8, "mean_absolute_difference_in_changes_between_members_as_percent_of_their_mean_size": 89.0}}}]}